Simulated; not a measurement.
{"formula": "Sr2Ac3PaN6", "space_group": "C2/m", "property": "refractive index and optical absorption", "method": {"name": "r²SCAN by independent particles, moved to HSE06's gap, without excitons, local fields, phonons or spin–orbit coupling", "program": "dft", "known_error": "In our tests on 54 crystals with direct gaps over 1.2 eV, it missed the refractive index measured below the gap by 3% on average, while Abbe numbers were about a quarter too high, and absorption near the edge was often only half the measured."}, "notes": ["If p, d or f levels of Pa form a band edge, spin–orbit coupling mixes them, which can brighten a weak or forbidden transition, though not one that parity forbids, and can shrink the spread between polarisations. r²SCAN misplaces the f levels of Pa, so the transitions from or to them are unreliable.", "The onsets share the error of HSE06's gap. In our three tests on gaps that end in an empty f level, HSE06 without spin–orbit coupling lay 0 to 1.1 eV above the measured optical gap.", "Coordinates of k are in the reciprocal axes of the conventional cell.", "The remaining notes are on the crystal's structure and ground state.", "Few compounds of Pa have been made, so a missing competing phase is likelier than usual.", "With spin–orbit coupling a gap in r²SCAN is usually too narrow, so it needn't be nearer the real one than the gap without."], "caution": "Some of these results are doubtful; see the notes after them.", "structure": {"cell": {"a": 6.573, "b": 11.4, "c": 6.52, "beta": 109.11}, "sites": [["Sr", "4g", 0, 0.167, 0], ["Ac", "2c", 0, 0, 0.5], ["Ac", "4h", 0, 0.336, 0.5], ["Pa", "2b", 0, 0.5, 0], ["N", "4i", 0.2866, 0, 0.2513], ["N", "8j", 0.2169, 0.3591, 0.2303]], "relaxed_in": "r²SCAN", "starting_structure": "a calculated one from the Alexandria database"}, "values": {"refractive_index_at_long_wavelengths": 2.63, "electronic_permittivity": 6.93, "refractive_index_at_589_nm": 2.89, "refractive_index_at_589_nm_by_polarisation": {"at 35° from c": 2.76, "along b": 2.92, "at 54° from a": 3.0}, "birefringence_at_long_wavelengths": 0.087, "birefringence_at_589_nm": 0.237, "abbe_number": null, "onset_of_direct_absorption_at_1_per_μm_eV": 1.77, "onset_above_band_gap_eV": 0.31, "onset_of_direct_absorption_at_10_per_μm_eV": 2.45, "direct_absorption_at_589_nm_per_μm": 8.7, "efficiency_of_an_ideal_solar_cell_0.5_μm_thick_by_direct_absorption_percent": 22.6}, "ground_state": {"method": "r²SCAN", "program": "dft", "energy_above_hull_meV_per_atom": 33, "magnetic_order": "none"}, "notes_on_the_results": {"notes": ["Every transition is moved up by 0.63 eV, which makes the least direct gap 1.47 eV, as in HSE06. That is also its band gap.", "The transition across r²SCAN's least direct gap, at the zone-boundary point k = (0.5, 0.5, −0.5), is forbidden or nearly so: its Kane energy 2|p|²/m is under 0.01 eV. The first transition at that point whose mean Kane energy is 1 eV or more lies 2.37 eV higher.", "Direct absorption that is under 1 per μm, but can still matter in a thick piece, begins at the least direct gap of 1.47 eV.", "Some polarisation reaches 1 per μm at 1.74 eV, and at 1.92 eV all of them do, a spread of 0.17 eV. The first polarisation lies at 14° from c and the last along b, 90° apart.", "Up to 8 eV, the mean ε₂, smoothed by 0.1 eV, has a peak of 6.4 at 5.2 eV.", "Light of 589 nm lies above the direct gap, so the index there is the real part of a complex one, which we haven't tested and which can change fast with the wavelength. The mean index doesn't rise from 656 nm to 486, where it is 3.06 and 2.87, so it has no Abbe number.", "Sunlight (AM1.5G) offers 30.2 mA/cm² above the band gap of 1.47 eV, of which a film 500 nm thick on a mirror, with no reflection at its front, absorbs 21.2. With only the radiative loss of a perfect absorber with that gap, a film's efficiency would be 22.6%.", "Spin–orbit coupling, which is left out, narrows the least direct gap by 0.26 eV, and may move the onsets by as much. The absorption at 589 nm could then be much stronger.", "The remaining notes are on the crystal's structure and ground state.", "At its size, the gap in r²SCAN is typically 20 to 40% too narrow, by our tests, and can be under half the real one."]}, "run_times": {"this_property": ["HSE06 single point (12 atoms, 4×4×4 k-mesh): 1.8 min on 16 vCPUs (Intel Xeon).", "r²SCAN single point with independent-particle optics, 2 runs (12 atoms, 135 k-points): 76 s (1 k-point for the optics, 76 empty bands) and 34 min (104 empty bands, k·p interpolation between the k-points) on 4 vCPUs (Intel Xeon).", "Together these used 2.8 vCPU-hours."]}}